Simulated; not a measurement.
{"material": "amorphous Ge₃₆As₂₆Te₃₈", "family": "selector and phase-change alloys", "design": {"base": "As", "second": "Ge", "second_percent": 36, "third": "Te", "third_percent": 38, "fourth": null, "fourth_percent": 0}, "nominal_atomic_percent": {"As": 26.0, "Ge": 36.0, "Te": 38.0}, "method": "One cell of this glass, which learned potentials quenched from the melt and DFT then relaxed. One cell's values scatter about the glass's. The melts were cooled under a load, which was chosen to bring six trial glasses near their measured densities. So fast a quench leaves more disorder than a real glass has, and the composition may really crystallise or unmix. VASP then calculated the cells in r²SCAN+rVV10 at one k-point, without spin. A cell counts as relaxed if no force is over 0.15 eV/Å. A learned potential proposes how the ions follow a strain or a field, and directions in which it slides are pinned. That can leave one cell's modulus a fifth too high. The moduli are Voigt's averages, an upper bound. Neighbours are counted within 0.4 Å of the sum of their covalent radii but not across four-membered rings, and their means are over the atoms. The mean bond length averages each kind of bond's median. The formation energy is from the elements' crystals and molecules, whose runs had their own cutoff and k-meshes, with no correction. The electrons' responses are plain r²SCAN's. The spectrum is of independent electrons on a finer mesh, with the empty bands raised by HSE06's shift. Tauc's line is fitted where α is 100,000 to 400,000 per cm. The index is at 1550 nm, from that spectrum alone. The index leaves out the defects' absorption, below the Tauc gap or under 0.25 eV in r²SCAN. A nearly gapless cell's index can be a fifth from the others'.", "check_against_measurements": {"summary": "Against measurements on chalcogenide films and glasses, this method's mean error, and its root-mean-square error in a change, were: density 3% low and 4% (32 cases, and 1 with no value); Young's modulus 14% low and 20% (32 cases); index 7% high and 11% (18 cases); dielectric constant κ 4% high and 24% (8 cases, and 2 with no value); Tauc gap 22% low and 29% (27 cases). Over amorphous materials of all sorts, they were 1% high and 2% for 50 bond lengths, and 1% high and 13% for 53 coordination numbers. Between like materials the Tauc gap did no better than predicting no change. There were too few cases to judge dielectric constant κ. No formation energy or thermal conductivity was compared.", "properties": {"density": {"bar": "met", "least_change_taken_as_resolved": "10%"}, "Young's modulus": {"bar": "missed, with an error in a change of 20%, against a bar of 13% and 44% for predicting no change", "least_change_taken_as_resolved": "22%"}, "refractive index": {"bar": "missed, with an error in a change of 11%, against a bar of 3.5% and 22% for predicting no change", "least_change_taken_as_resolved": "13%"}, "mean bond length": {"bar": "missed, with an error in a change of 2.7% among films, against a bar of 2% and 22% for predicting no change", "least_change_taken_as_resolved": "4%"}, "mean coordination number": {"bar": "missed, with an error in a change of 13% (15% among films), against a bar of 10% and 69% for predicting no change", "least_change_taken_as_resolved": "17%"}}, "failed": {"Tauc gap, between like materials": "an error in a change of 29%, against a bar of 9% and 24% for predicting no change"}}, "doubts": ["Its gap in r²SCAN is under 0.25 eV on the spectrum's finer mesh, and defect levels often inflate such a cell's ε∞, which here is 16.9."], "atoms_in_the_cell": {"As": 26, "Ge": 36, "Te": 38}, "density_g_per_cm3": 5.34, "youngs_modulus_gpa": 31.5, "mean_coordination": 2.96, "mean_bond_length_angstrom": 2.584, "formation_energy_ev_per_atom": 0.076, "static_dielectric_constant": 26.909, "refractive_index": 4.641, "tauc_gap_ev": 0.573, "bulk_modulus_gpa": 24.496, "shear_modulus_gpa": 12.25, "electronic_dielectric_constant": 16.923, "hse06_gap_between_levels_at_gamma_ev": 0.595, "failures": [], "structure_from_the_learned_potential": {"cubic_cell_side_angstrom": 14.355, "positions_angstrom": {"As": [[1.814, 7.32, 8.984], [5.479, 2.883, 3.881], [14.118, 1.444, 4.914], [7.756, 12.695, 5.977], [7.576, 3.464, 8.313], [4.489, 5.366, 1.112], [10.945, 7.236, 13.511], [13.43, 0.936, 11.796], [9.364, 0.066, 6.742], [1.128, 3.808, 2.219], [7.632, 5.72, 4.826], [2.921, 13.903, 3.507], [12.437, 4.434, 13.951], [2.711, 11.728, 4.648], [5.032, 7.735, 0.564], [11.61, 12.993, 4.702], [2.976, 7.968, 3.102], [9.928, 6.916, 8.219], [11.147, 1.511, 11.021], [7.917, 3.419, 4.072], [4.5, 5.169, 3.632], [1.179, 11.596, 9.314], [5.054, 10.902, 4.851], [8.415, 0.301, 9.012], [4.923, 8.384, 4.589], [13.759, 13.603, 5.975]], "Ge": [[12.375, 11.341, 9.339], [2.278, 4.318, 4.509], [0.545, 0.068, 3.026], [13.052, 4.266, 1.97], [10.612, 2.947, 0.385], [4.916, 6.968, 9.966], [6.709, 5.392, 7.059], [5.171, 12.124, 9.399], [1.922, 2.075, 6.138], [14.064, 2.695, 13.384], [10.073, 6.616, 1.356], [3.617, 13.243, 1.253], [9.475, 13.259, 14.279], [6.017, 14.302, 8.478], [2.549, 0.335, 9.713], [8.691, 12.1, 3.65], [0.215, 1.273, 9.629], [1.564, 7.535, 12.043], [9.945, 1.164, 13.173], [13.966, 8.12, 8.309], [8.82, 8.576, 2.136], [3.141, 7.412, 6.821], [6.89, 6.545, 13.703], [8.522, 2.384, 6.25], [2.094, 5.273, 0.477], [9.018, 10.298, 0.215], [9.0, 12.346, 9.653], [6.366, 8.471, 2.527], [1.99, 10.217, 2.901], [2.635, 9.575, 9.47], [0.772, 1.578, 1.037], [9.837, 4.481, 8.58], [5.916, 14.28, 1.101], [9.999, 6.39, 5.664], [11.906, 10.564, 5.471], [13.094, 12.682, 2.781]], "Te": [[10.819, 12.364, 11.456], [3.962, 9.02, 11.722], [12.035, 6.375, 3.088], [4.571, 10.121, 7.768], [13.724, 10.113, 3.007], [3.309, 12.663, 11.242], [6.291, 11.154, 2.417], [9.523, 9.085, 4.59], [1.816, 4.014, 12.536], [0.821, 7.508, 0.349], [12.215, 13.057, 0.382], [4.632, 1.883, 9.538], [7.615, 2.063, 12.441], [5.75, 5.205, 11.773], [11.613, 9.692, 0.004], [0.147, 9.876, 11.791], [1.23, 6.854, 4.863], [11.617, 2.194, 2.699], [12.694, 14.198, 8.304], [2.777, 10.881, 0.511], [12.791, 6.359, 6.92], [2.641, 0.59, 13.87], [5.17, 2.391, 1.344], [7.072, 10.985, 10.754], [6.537, 13.944, 12.936], [12.467, 8.576, 10.427], [8.353, 0.114, 2.244], [11.002, 4.167, 10.894], [8.64, 8.278, 12.635], [0.618, 3.374, 8.182], [7.279, 7.579, 8.379], [10.168, 10.808, 7.803], [2.436, 13.377, 7.497], [10.963, 3.447, 6.447], [4.129, 4.94, 7.256], [8.465, 4.616, 0.76], [0.058, 10.405, 7.08], [5.73, 0.009, 5.887]]}}, "structure_relaxed_by_dft": {"cubic_cell_side_angstrom": 14.304, "positions_angstrom": {"As": [[1.765, 7.25, 8.959], [5.458, 2.987, 4.151], [14.047, 1.47, 4.899], [7.709, 12.597, 5.941], [7.537, 3.515, 8.245], [4.569, 5.176, 1.022], [10.938, 7.198, 13.421], [13.328, 0.878, 11.776], [9.33, 0.027, 6.674], [1.171, 3.75, 2.264], [7.613, 5.775, 4.783], [2.931, 13.802, 3.546], [12.48, 4.481, 13.852], [2.663, 11.575, 4.594], [5.174, 7.536, 0.475], [11.494, 12.897, 4.609], [2.983, 7.912, 2.975], [10.106, 6.923, 8.131], [11.057, 1.466, 11.006], [7.889, 3.449, 4.074], [4.519, 5.231, 3.519], [1.152, 11.342, 9.636], [5.02, 10.865, 4.757], [8.384, 0.317, 8.95], [4.871, 8.366, 4.508], [13.59, 13.573, 5.931]], "Ge": [[12.409, 11.48, 9.365], [2.374, 4.339, 4.594], [0.559, 0.056, 3.061], [13.081, 4.329, 1.948], [10.6, 3.049, 0.278], [4.936, 6.796, 9.863], [6.667, 5.453, 7.002], [5.133, 12.12, 9.349], [1.938, 1.913, 6.173], [14.015, 2.65, 13.307], [10.062, 6.73, 1.381], [3.587, 13.178, 1.26], [9.555, 13.227, 0.025], [5.97, 0.003, 8.423], [2.494, 0.32, 9.652], [8.676, 12.101, 3.58], [0.168, 1.261, 9.634], [1.598, 7.423, 11.991], [9.843, 1.177, 13.154], [13.885, 8.146, 8.411], [8.851, 8.769, 2.078], [3.08, 7.454, 6.745], [6.984, 6.357, 13.494], [8.481, 2.361, 6.228], [2.131, 5.144, 0.451], [8.874, 10.369, 14.248], [8.966, 12.336, 9.646], [6.428, 8.354, 2.495], [1.981, 10.15, 2.782], [2.715, 9.446, 9.481], [0.733, 1.569, 1.059], [9.801, 4.512, 8.5], [5.929, 14.216, 1.145], [10.013, 6.359, 5.563], [11.793, 10.498, 5.453], [13.082, 12.631, 2.743]], "Te": [[10.673, 12.283, 11.568], [4.101, 8.789, 11.67], [12.026, 6.424, 3.078], [4.447, 10.217, 7.677], [13.674, 10.054, 2.907], [3.293, 12.623, 11.234], [6.268, 11.099, 2.362], [9.424, 9.154, 4.611], [1.795, 3.976, 12.376], [0.853, 7.409, 0.332], [12.348, 13.089, 0.299], [4.594, 1.893, 9.614], [7.515, 2.04, 12.363], [5.687, 4.999, 11.693], [11.517, 9.658, 14.245], [0.229, 9.909, 11.946], [1.24, 6.878, 4.773], [11.517, 2.318, 2.636], [12.553, 14.207, 8.275], [2.756, 10.87, 0.411], [12.691, 6.317, 7.102], [2.665, 0.654, 13.848], [4.682, 2.14, 1.793], [7.034, 10.906, 10.643], [6.552, 13.831, 12.926], [12.431, 8.64, 10.55], [8.307, 0.269, 2.289], [10.88, 4.113, 10.886], [8.649, 8.064, 12.36], [0.607, 3.321, 8.154], [7.219, 7.57, 8.462], [10.235, 10.764, 7.866], [2.331, 13.561, 7.326], [10.967, 3.363, 6.435], [4.062, 4.942, 7.137], [8.4, 4.654, 0.879], [0.005, 10.44, 7.23], [5.789, 0.061, 5.806]]}}, "run_times": ["melt and quench on a learned NEP in LAMMPS, and an anneal on PET-MAD-S 1.6, 6 runs (100 atoms): 849 to 1,056 s each on 4 vCPUs (AMD EPYC).", "r²SCAN+rVV10 relaxation in VASP, 6 runs (100 atoms): 564 to 1,374 s each on 16 vCPUs (AMD EPYC).", "r²SCAN response to a field in VASP, 3 runs (100 atoms): 2,328 to 3,195 s each on 16 vCPUs (AMD EPYC).", "r²SCAN+rVV10 force constants in VASP, 3 runs (100 atoms): 604 to 922 s each on 16 vCPUs (AMD EPYC).", "r²SCAN+rVV10 elastic constants in VASP, 6 runs (100 atoms): 655 to 1,265 s each on 16 vCPUs (AMD EPYC, Intel Xeon).", "HSE06 levels in VASP, 4 runs (100 atoms): 148 to 353 s each on 16 vCPUs (AMD EPYC).", "r²SCAN optical spectrum in VASP, 4 runs (100 atoms): 579 to 892 s each on 16 vCPUs (AMD EPYC).", "r²SCAN response to a field in VASP, with no result: 100 s on 16 vCPUs (AMD EPYC)."]}